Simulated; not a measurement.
{"formula": "Sb2Te3", "space_group": "C2/m", "property": "point defect", "of": {"defect": "Zr on Sb's site", "site": ["Sb", "4i", 0.2352, 0, 0.6837]}, "method": {"name": "r²SCAN+rVV10 supercell at one k-point, searched from several starting structures in PBEsol, corrected for its size, and set against HSE06's band edges", "program": "VASP 6.6.1, with our DFT code for the band edges and the permittivity, and pydefect 0.10.1 for the correction", "known_error": "Twenty donors' levels were 0.15 eV from measured ones on average, but the seven deeper than 0.1 eV were 0.4 off and the worst 1.4; formation energies were 0.5 eV off for Schottky and Frenkel pairs, nearly all in halides, and a like calculation of neutral oxygen vacancies was 0.8 eV off."}, "notes": ["Charges from +1 to −3 were calculated, in a supercell of 50 atoms whose images lie 10.2 Å apart. There, at one mean-value k-point, away from Γ, VASP relaxed 19 defect structures with PBEsol, and then, with r²SCAN+rVV10, the best at each charge that the defect held. A relaxation stops, often at its first step in the second functional, once it is predicted to gain under 4 meV more in the first or 8 meV in the second, and that gain is counted. One that runs out of steps may have up to 50 meV left. The size correction (after Kumagai and Oba) uses a static permittivity of 17 to 183 by axis, from our DFT code's perturbation theory with r²SCAN. That functional gives this crystal a direct gap of only 0.43 eV, so the permittivity is a rough one, from a coarse k-mesh that avoids the points of high symmetry. Of two sites it is on the one that is lowest at a charge of +1, by 0.79 eV in PBEsol. Its other charges were started only there, and on another site its levels may differ.", "Where Zr has a partly filled d or f shell, its levels are less sure, since r²SCAN misplaces such a shell.", "The remaining notes are on the crystal's structure and ground state.", "Without spin–orbit coupling, a narrow gap in r²SCAN+rVV10 of a compound of Sb, Te, Hg or Tl can be too wide as well as too narrow.", "With spin–orbit coupling a gap in r²SCAN+rVV10 is usually too narrow, so it needn't be nearer the real one than the gap without."], "caution": "Some of these results are doubtful; see the notes after them.", "values": {"host_band_gap_eV": 0.52, "stable_charges": [1, -1], "further_charges_may_be_stable": true, "transition_levels": [{"charges": "+1/-1", "above_valence_band_eV": 0.49, "below_conduction_band_eV": 0.03}], "formation_energy_with_fermi_level_at_valence_band_top_eV": {"+1": 0.29, "-1": 1.27, "-2": 2.0, "-3": 2.74}, "formation_energy_with_fermi_level_in_mid_gap_eV": 0.55, "growth_for_these_energies": {"favours_the_defect": "most", "chemical_potentials_from_elements_at_0_K_eV": {"Zr": -3.44, "Sb": -0.24}, "in_equilibrium_with": ["solid Sb₈Te₉", "solid ZrTe₅ from the Materials Project"]}}, "structure": {"cell": {"a": 15.457, "b": 4.247, "c": 10.175, "beta": 95.4}, "sites": [["Sb", "4i", 0.0185, 0, 0.2855], ["Sb", "4i", 0.2352, 0, 0.6837], ["Te", "4i", 0.1698, 0, 0.1454], ["Te", "4i", 0.3638, 0, 0.5035], ["Te", "4i", 0.427, 0, 0.1381]], "relaxed_in": "r²SCAN+rVV10", "starting_structure": "a calculated one from the Materials Project"}, "ground_state": {"method": "r²SCAN+rVV10", "program": "our DFT code", "energy_above_hull_meV_per_atom": 35, "magnetic_order": "none"}, "notes_on_the_results": {"notes": ["Aligned by the mean electrostatic potential, HSE06's valence-band top lies 0.12 eV below r²SCAN+rVV10's, and its conduction-band bottom 0.09 eV above r²SCAN+rVV10's, whose gap is 0.30 eV with the supercell's settings. These values leave out spin–orbit coupling, which narrows the ground state's gap by 0.11 eV. Unless it is said below, a deep level stays put while those edges move, so its depth changes by that edge's shift.", "The level (+1/−1) takes more than one electron at once, but there the charge 0 lies 0.03 eV higher by a hydrogen-like estimate, so near that a negative U isn't shown.", "At a charge of +1, it has 7 Te at 2.92 to 3.11 Å, where Sb had 5 Te at 2.83 to 3.15 Å, and lies 0.4 Å off the site. At a charge of −1, it has 7 Te at 2.98 to 3.13 Å and 1 Sb at 3.04 Å, where Sb had 5 Te at 2.83 to 3.15 Å, and lies 0.7 Å off the site.", "These energies put the crystal 5 meV per atom above its competing phases of other formulas, which is within the functional's error, so it is taken as level with them, which narrows the chemical potentials' range or fixes them.", "At a charge of −2 and −3, where it isn't stable, the last carriers may be the band's own, which only so small a cell holds near the defect. The level (+1/−1) lies so near the conduction-band bottom that the charge −1 may not be stable. Only the nearest neighbours are listed, so longer bonds may be left out.", "The remaining notes are on the crystal's structure and ground state.", "The crystal lies 35 meV per atom above another structure of this formula, a measured one (COD 9007590) in space group R-3m, whose strongest bonds, judged by their lengths, form layers."]}, "run_times": {"this_property": ["Our DFT code, r²SCAN single point, 2 runs (10 atoms): 9 s (36 k-points) and 16 s (120 k-points) on 4 vCPUs (AMD EPYC).", "Our DFT code, r²SCAN single point with band energies, 4 runs (10 atoms, 81 k-points): from 7 s (bands at 68 k-points) to 13 s (bands at 132 k-points) on 16 vCPUs (AMD EPYC), summing to 39 s.", "Our DFT code, r²SCAN single point with band energies, 3 runs (10 atoms): from 7 s (60 k-points, bands at 4 k-points) to 18 s (81 k-points, bands at 30 k-points) on 4 vCPUs (AMD EPYC), summing to 38 s.", "Our DFT code, HSE06 single point with band energies (10 atoms, 60 k-points, bands at 11 k-points): 5.7 min on 16 vCPUs (AMD EPYC).", "Our DFT code, r²SCAN DFPT permittivity and Born charges with their ground state (10 atoms, 30 k-points): 2.9 min on 16 vCPUs (AMD EPYC).", "Our DFT code, r²SCAN DFPT Γ-point phonons with their ground state (10 atoms, 30 k-points): 6.9 min on 16 vCPUs (AMD EPYC).", "pydefect, finite-size charge corrections, 20 runs: 2 to 3 s each on 4 vCPUs, summing to 45 s.", "Its runs, timed or not, include those on the perfect crystal, and any on an element, but not those behind its hull of competing phases."]}}